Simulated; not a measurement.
{"title": "PH₃(g) + Cl* → PH₂* + HCl(g), at a surface Ge atom next to Si on Cl-covered Si(001)-2×1", "sort": "exchange with a surface group", "process": "epitaxy on Si from the vapour, or its doping, pretreatment or contamination", "equation": "PH₃(g) + Cl* → PH₂* + HCl(g)", "surface": "Cl-covered Si(001)-2×1: rows of dimers, eight to a cell. Each dangling bond bears Cl. The site is the two atoms of one dimer (Ge and Si), which each bear Cl. The step takes place at the first of those two atoms. In the equation, * marks a group on the surface.", "molecules": ["phosphine"], "series": [{"series": "exchange with a surface group, as the reaction changes (crystal: Si; face: (001)-2×1; cover of the other sites: Cl; at a surface Ge atom next to Si)", "what_changes": "the reaction", "here": "PH₃(g) + Cl* → PH₂* + HCl(g)"}, {"series": "exchange with a surface group, as the site's atoms change (reaction: PH₃(g) + Cl* → PH₂* + HCl(g); crystal: Si; face: (001)-2×1; cover of the other sites: Cl)", "what_changes": "the site's atoms", "here": "at a surface Ge atom next to Si"}], "method": {"slab": "The slab has 7 atomic layers, and was built at the bulk's r²SCAN+rVV10 lattice constants. Its lowest two layers are held, as is the underside's ending of H. The top's reconstruction and cover were chosen, and weren't tested against others. For this record DFT relaxed all but the 64 held atoms of the slab's 160 (GeSi₁₁₁H₃₂Cl₁₆), in a periodic cell of 15.37 by 15.37 Å at 90° (2.36 nm²) that is 27.5 Å high.", "dft": "Plane-wave PAW DFT in our DFT code, with a cutoff of 510 eV (around which the plane waves fade out), the single k-point (0.25, 0.25), Gaussian smearing of 0.02 eV and a dipole correction. Each gas is one molecule in a box, at the same cutoff. Structures were converged on r²SCAN+rVV10's own forces, to 0.03 eV/Å unless a doubt says otherwise, by our optimiser, in which a learned potential only chooses the next point. Each energy is then a single point with a search for lower electronic states, magnetic ones included. The values in HSE06-D3(BJ), rev-vdW-DF2, RPBE and ωB97M-V are such single points on r²SCAN+rVV10's structures, and not those methods' own minima or saddles. RPBE has no dispersion term, so can put a state that dispersion binds, as it does a large adsorbed molecule, far too high.", "search": "Paths were searched with the potential PET-MAD (PET-MAD-S 1.6, learned from r²SCAN without spin), with D3(BJ) added. From 1 choice of reacting atoms it relaxed 104 poses with the bonds half made, tried to climb from 10 of them to saddles, and drove the bonds from 10 other starts, and found 20 paths, repeats included. 2 of the lowest paths were then tried in DFT. The record gives one that runs downhill from the gas if there is one, and otherwise the lowest, preferring those without side reactions. Each saddle has a negative curvature in DFT, and was followed down on both sides. A lower path, or another reaction altogether, may exist. Any barrier between the gas and the path's start wasn't searched for in DFT.", "clusters": "A value “on a cluster” is the slab's in ωB97M-V, plus the named method's less ωB97M-V's on H18ClGePSi8, which is cut from each structure around the reacting atoms, with H on its 15 cut bonds. A gas is its own cluster. Those runs are our DFT code's, all-electron and scalar-relativistic, with the functionals in x2c-TZVPPall with added diffuse functions, and with no counterpoise correction. CCSD(T) is on restricted Hartree–Fock orbitals, with a frozen core and frozen natural orbitals, in x2c-TZVPPall, and MP2 adds the step to x2c-QZVPPall with diffuse functions, without extrapolating. Whatever the cluster leaves out, such as most of a molecule's binding by dispersion, stays the hybrid's. As a test of the cut, the change from r²SCAN+rVV10 to ωB97M-V in the barrier differs by 0.10 eV between cluster and slab, or 14% of that value.", "zero_point_terms": "They are harmonic, from the vibrations of 9 atoms at and around the reacting bonds, with all the others held. Each is for r²SCAN+rVV10's own states, and needn't suit a method whose value is between others.", "warnings": "The optimiser's points go through the program's interface for dynamics, which can warn of a trajectory's energy whenever the search jumps to an unrelated structure. A real change of electronic state at a given structure shows against its single point, and is then listed as a doubt."}, "known_errors": ["This sort of step hasn't been checked against measurements. Where 17 of our saddles' energies from the gas were set against experiments, mostly for small molecules on silicon and metals, r²SCAN+rVV10 was off by 0.38 eV on average (70% of their mean size), and too low in 16. On the same structures the error was 0.30 eV (55%) in rev-vdW-DF2, 0.28 eV (51%) in RPBE.", "In 94 random steps of this kind, a second search with two to four times the tries found a path more than 0.1 eV lower, or one with no barrier, in 6, where barriers averaged 1.0 eV. Six slower ones hadn't ended, and neither search can find a mechanism that wasn't among its routes.", "On our structures, mostly of non-metals, VASP's single points repeated 133 of r²SCAN+rVV10's barriers to 0.008 eV on average (1% of their mean size), and 159 reaction energies to 0.012 eV (1%). A finer k-mesh moved such values by under 0.01 eV on average (under 1%), and by 0.17 eV at most.", "Energies are electronic ones, extrapolated to no smearing, with no zero-point, thermal or entropy terms and no spin–orbit coupling. They hold for this slab and coverage, and the slab's size wasn't varied for this case."], "doubts": ["Some of these results are doubtful; see the notes after them."], "reacting_bonds": {"site_and_mechanism": "the two bonds swap partners", "bonds_to_form": ["P161–Ge11", "H162–Cl159"], "bonds_to_break": ["P161–H162", "Ge11–Cl159"]}, "outcome": "Two saddles were found on the path.", "values": [{"quantity": "barrier", "definition": "The energy of saddle 2 less that of the path's start. It's the path's largest rise from a minimum to a later saddle.", "eV": {"r²SCAN+rVV10": 0.67, "CCSD(T) on a cluster": 0.81, "HSE06-D3(BJ)": 0.62, "rev-vdW-DF2": 0.67, "RPBE": 1.42, "ωB97M-V": 0.83}, "agreement": "The slab's 4 methods with dispersion span 0.21 eV, or 31% of r²SCAN+rVV10's value.", "zero_point_term_to_add_eV": {"r²SCAN+rVV10": -0.05}}, {"quantity": "saddle's energy from the gas", "definition": "The energy of saddle 2 less that of the reactants apart. It's negative where the saddle lies below the gas's level.", "eV": {"r²SCAN+rVV10": 0.54, "CCSD(T) on a cluster": 0.66, "HSE06-D3(BJ)": 0.44, "rev-vdW-DF2": 0.54, "RPBE": 1.48, "ωB97M-V": 0.67}, "agreement": "The slab's 4 methods with dispersion agree on the sign, and span 0.23 eV, or 43% of r²SCAN+rVV10's value. RPBE, without dispersion, has the same sign as r²SCAN+rVV10.", "zero_point_term_to_add_eV": {"r²SCAN+rVV10": -0.03}}, {"quantity": "reverse barrier, out of an earlier well", "definition": "The energy of saddle 1 less that of intermediate 2. It's the largest such rise on the way back from the path's end. Intermediate 2 comes before the step's own change is complete, and from the path's end back to it the largest rise is only 0.10 eV in r²SCAN+rVV10.", "eV": {"r²SCAN+rVV10": 0.33, "CCSD(T) on a cluster": 0.42, "HSE06-D3(BJ)": 0.37, "rev-vdW-DF2": 0.28, "RPBE": 0.2, "ωB97M-V": 0.41}, "agreement": "The slab's 4 methods with dispersion span 0.13 eV, or 39% of r²SCAN+rVV10's value.", "zero_point_term_to_add_eV": {"r²SCAN+rVV10": -0.03}}, {"quantity": "largest rise", "definition": "Each method's own largest rise from one state to a later one, between the reactants and the products, among the states that it calculated. In r²SCAN+rVV10 it's from the path's start to saddle 2.", "eV": {"r²SCAN+rVV10": 0.67, "CCSD(T) on a cluster": 0.81, "HSE06-D3(BJ)": 0.62, "rev-vdW-DF2": 0.67, "RPBE": 1.48, "ωB97M-V": 0.83}, "agreement": "The slab's 4 methods with dispersion span 0.21 eV, or 31% of r²SCAN+rVV10's value.", "zero_point_term_to_add_eV": {"r²SCAN+rVV10": -0.05}}, {"quantity": "adsorption energy", "definition": "The energy of the path's start less that of the reactants apart. It's negative where the gas binds, before it reacts. Only places near the reacting sites were searched.", "eV": {"r²SCAN+rVV10": -0.13, "CCSD(T) on a cluster": -0.15, "HSE06-D3(BJ)": -0.17, "rev-vdW-DF2": -0.13, "RPBE": 0.06, "ωB97M-V": -0.15}, "agreement": "The slab's 4 methods with dispersion agree on the sign, and span 0.04 eV, or 31% of r²SCAN+rVV10's value. RPBE, without dispersion, has the opposite sign to r²SCAN+rVV10.", "zero_point_term_to_add_eV": {"r²SCAN+rVV10": 0.03}}, {"quantity": "reaction energy", "definition": "The energy of the products apart less that of the reactants apart. It's negative where the step releases energy. The surface after was relaxed from this path's end, and may not be in its lowest form.", "eV": {"r²SCAN+rVV10": 0.19, "CCSD(T) on a cluster": 0.1, "HSE06-D3(BJ)": 0.08, "rev-vdW-DF2": 0.17, "RPBE": 0.29, "ωB97M-V": 0.16}, "agreement": "The slab's 4 methods with dispersion agree on the sign, and span 0.11 eV, or 58% of r²SCAN+rVV10's value. RPBE, without dispersion, has the same sign as r²SCAN+rVV10.", "zero_point_term_to_add_eV": {"r²SCAN+rVV10": -0.01}}, {"quantity": "reaction energy before anything leaves", "definition": "The energy of the path's end less that of the reactants apart.", "eV": {"r²SCAN+rVV10": 0.43, "CCSD(T) on a cluster": 0.37, "HSE06-D3(BJ)": 0.33, "rev-vdW-DF2": 0.46, "RPBE": 1.34, "ωB97M-V": 0.4}, "agreement": "The slab's 4 methods with dispersion agree on the sign, and span 0.13 eV, or 30% of r²SCAN+rVV10's value. RPBE, without dispersion, has the same sign as r²SCAN+rVV10.", "zero_point_term_to_add_eV": {"r²SCAN+rVV10": 0.04}}, {"quantity": "desorption energy of what leaves", "definition": "The energy of the products apart less that of the path's end. It includes the surface's relaxation afterwards, and no barrier to it was searched for.", "eV": {"r²SCAN+rVV10": -0.24, "CCSD(T) on a cluster": -0.27, "HSE06-D3(BJ)": -0.25, "rev-vdW-DF2": -0.29, "RPBE": -1.05, "ωB97M-V": -0.24}, "agreement": "The slab's 4 methods with dispersion agree on the sign, and span 0.05 eV, or 21% of r²SCAN+rVV10's value. RPBE, without dispersion, has the same sign as r²SCAN+rVV10.", "zero_point_term_to_add_eV": {"r²SCAN+rVV10": -0.05}}], "rate_constants": {"about": "log₁₀ of rates in s⁻¹ over one saddle at one site, by harmonic transition-state theory. Each takes its method's energies, and r²SCAN+rVV10's quantum vibrations of the atoms that the zero-point terms cover, with those under 50 cm⁻¹ raised to that. The spread is that of the methods with dispersion. It isn't the whole error, since tunnelling, other paths, anharmonic motion and the other atoms' entropy are left out. None is given where a barrier is too low for the theory, or from a molecule that the method binds by under 3kT. They haven't been checked against measurements, and aren't rates of growth or etching.", "tables": [{"of": "From the gas over saddle 2. It's for a free site and an ideal gas at 1 Torr, and holds while adsorbed molecules mostly desorb again. None is given where they would mostly fill the site.", "rates": [{"celsius": 400, "log10_per_second": {"r²SCAN+rVV10": -2.0, "CCSD(T) on a cluster": -2.9, "HSE06-D3(BJ)": -1.3, "rev-vdW-DF2": -2.0, "RPBE": -9.1, "ωB97M-V": -3.0}, "spread_in_decades": 1.7}, {"celsius": 600, "log10_per_second": {"r²SCAN+rVV10": -1.0, "CCSD(T) on a cluster": -1.7, "HSE06-D3(BJ)": -0.4, "rev-vdW-DF2": -1.0, "RPBE": -6.4, "ωB97M-V": -1.8}, "spread_in_decades": 1.4}, {"celsius": 800, "log10_per_second": {"r²SCAN+rVV10": -0.3, "CCSD(T) on a cluster": -0.9, "HSE06-D3(BJ)": 0.2, "rev-vdW-DF2": -0.3, "RPBE": -4.7, "ωB97M-V": -0.9}, "spread_in_decades": 1.1}, {"celsius": 1000, "log10_per_second": {"r²SCAN+rVV10": 0.2, "CCSD(T) on a cluster": -0.3, "HSE06-D3(BJ)": 0.6, "rev-vdW-DF2": 0.2, "RPBE": -3.5, "ωB97M-V": -0.3}, "spread_in_decades": 0.9}]}]}, "notes": ["Where two minima follow each other on the path, the saddle between them wasn't located. They can differ in conformation or in bonding."], "states": {"about": "All of these are r²SCAN+rVV10's, unless a key names another method. An atom's number is its place in the cell, and a bonded neighbour is any atom within about 1.3 times the sum of the covalent radii, which at a saddle can be a mere contact. Energies count from the surface before the step, with any arriving gas far away. An imaginary wavenumber is from DFT's curvature along a direction that the optimiser's model gave, so its size is a lower limit. Stiff vibrations are the harmonic ones above 1300 cm⁻¹, of the atoms around the reacting bonds alone. Bader's charges are left out where their basins were doubtful, and on a slab with covalent bonds between like atoms, where their signs can mislead. Löwdin's are on another scale, and are too positive by the electrons that their orbitals miss, as their mean shows. A slab's gap and edges are those of the whole thin slab at its k-points, surface states and underside included, so they aren't the material's own. Those points omit Γ, so they can overstate even the slab's gap, and serve only to compare states. Where a molecule has no bound empty level, its LUMO is a state of its box. The dipole is the whole cell's, and is positive where its positive end is on top.", "in_order": [{"state": "the surface before the step", "is": "a minimum", "lengths_Å": {"Ge11–Cl159": 2.16}, "bonded_neighbours_Å": {"Ge11": "Cl159 2.16, Si23 2.40, Si27 2.40, Si12 2.46", "Cl159": "Ge11 2.16"}, "loewdin_charges_e": {"Ge11": 0.25, "Cl159": -0.22, "mean of all atoms": 0.04}, "gap_eV": {"r²SCAN+rVV10": 1.84, "HSE06-D3(BJ)": 2.31}, "band_edges_from_the_vacuum_eV": {"r²SCAN+rVV10": {"highest_filled": -6.41, "lowest_empty": -4.57}, "HSE06-D3(BJ)": {"highest_filled": -6.75, "lowest_empty": -4.44}}, "dipole_e_Å": -1.24}, {"state": "the arriving gas", "is": "a molecule of PH₃", "lengths_Å": {"P161–H162": 1.42}, "stiff_vibrations_per_cm": [2395, 2403, 2405], "bonded_neighbours_Å": {"P161": "H162 1.42, H163 1.42, H164 1.42", "H162": "P161 1.42"}, "loewdin_charges_e": {"P161": 0.06, "H162": 0.04, "mean of all atoms": 0.05}, "homo_lumo_gap_eV": {"r²SCAN+rVV10": 6.77, "HSE06-D3(BJ)": 6.92}}, {"state": "the path's start", "is": "a minimum", "energy_eV": -0.13, "lengths_Å": {"P161–Ge11": 5.27, "H162–Cl159": 3.3, "P161–H162": 1.42, "Ge11–Cl159": 2.17}, "stiff_vibrations_per_cm": [2392, 2404, 2408], "bonded_neighbours_Å": {"Ge11": "Cl159 2.17, Si27 2.40, Si23 2.40, Si12 2.46", "Cl159": "Ge11 2.17", "P161": "H164 1.42, H162 1.42, H163 1.42", "H162": "P161 1.42"}, "loewdin_charges_e": {"Ge11": 0.25, "Cl159": -0.23, "P161": 0.05, "H162": 0.04, "mean of all atoms": 0.04}, "gap_eV": {"r²SCAN+rVV10": 1.84, "HSE06-D3(BJ)": 2.31}, "dipole_e_Å": -1.19}, {"state": "saddle 1", "is": "a saddle", "energy_eV": 0.38, "lengths_Å": {"P161–Ge11": 2.59, "H162–Cl159": 3.33, "P161–H162": 1.41, "Ge11–Cl159": 2.45}, "angles_deg": {"H162–P161–Ge11": 108, "Cl159–Ge11–P161": 73, "P161–H162–Cl159": 64, "Ge11–Cl159–H162": 68}, "imaginary_wavenumber_per_cm": 67, "stiff_vibrations_per_cm": [2446, 2479, 2517], "bonded_neighbours_Å": {"Ge11": "Si23 2.39, Si27 2.41, Si12 2.51, Cl159 2.45, P161 2.59", "Cl159": "Ge11 2.45", "P161": "H164 1.40, H162 1.41, H163 1.41, Ge11 2.59", "H162": "P161 1.41"}, "loewdin_charges_e": {"Ge11": 0.18, "Cl159": -0.41, "P161": 0.37, "H162": 0.08, "mean of all atoms": 0.04}, "gap_eV": {"r²SCAN+rVV10": 1.69, "HSE06-D3(BJ)": 2.14}, "dipole_e_Å": -0.77}, {"state": "intermediate 1", "is": "a minimum", "energy_eV": 0.05, "lengths_Å": {"P161–Ge11": 2.36, "H162–Cl159": 2.91, "P161–H162": 1.4, "Ge11–Cl159": 3.25}, "other_bonds_since_the_reactants": "Si27–Cl159 formed"}, {"state": "intermediate 2", "is": "a minimum", "energy_eV": 0.05, "lengths_Å": {"P161–Ge11": 2.37, "H162–Cl159": 2.9, "P161–H162": 1.4, "Ge11–Cl159": 3.25}, "stiff_vibrations_per_cm": [2455, 2497, 2519], "bonded_neighbours_Å": {"Ge11": "P161 2.37, Si27 2.38, Si23 2.39, Si12 2.43", "Cl159": "Si27 2.55", "P161": "H162 1.40, H163 1.40, H164 1.41, Ge11 2.37", "H162": "P161 1.40"}, "loewdin_charges_e": {"Ge11": 0.02, "Cl159": -0.46, "P161": 0.51, "H162": 0.1, "mean of all atoms": 0.04}, "gap_eV": {"r²SCAN+rVV10": 1.76, "HSE06-D3(BJ)": 2.21}, "dipole_e_Å": -0.69, "other_bonds_since_the_reactants": "Si27–Cl159 formed"}, {"state": "saddle 2", "is": "a saddle", "energy_eV": 0.54, "lengths_Å": {"P161–Ge11": 2.33, "H162–Cl159": 1.58, "P161–H162": 1.64, "Ge11–Cl159": 3.67}, "angles_deg": {"H162–P161–Ge11": 96, "Cl159–Ge11–P161": 58, "P161–H162–Cl159": 153, "Ge11–Cl159–H162": 52}, "imaginary_wavenumber_per_cm": 441, "stiff_vibrations_per_cm": [2440, 2471], "bonded_neighbours_Å": {"Ge11": "P161 2.33, Si23 2.40, Si27 2.40, Si12 2.43", "Cl159": "H162 1.58", "P161": "H163 1.41, H164 1.41, H162 1.64, Ge11 2.33", "H162": "Cl159 1.58, P161 1.64"}, "loewdin_charges_e": {"Ge11": -0.01, "Cl159": -0.35, "P161": 0.28, "H162": 0.15, "mean of all atoms": 0.04}, "gap_eV": {"r²SCAN+rVV10": 1.84, "HSE06-D3(BJ)": 2.3}, "dipole_e_Å": -0.85}, {"state": "the path's end", "is": "a minimum", "energy_eV": 0.43, "lengths_Å": {"P161–Ge11": 2.33, "H162–Cl159": 1.32, "P161–H162": 2.1, "Ge11–Cl159": 3.77}, "stiff_vibrations_per_cm": [2360, 2400, 2416], "bonded_neighbours_Å": {"Ge11": "P161 2.33, Si23 2.40, Si27 2.41, Si12 2.44", "Cl159": "H162 1.32", "P161": "H164 1.42, H163 1.42, Ge11 2.33", "H162": "Cl159 1.32"}, "loewdin_charges_e": {"Ge11": 0.01, "Cl159": -0.18, "P161": 0.06, "H162": 0.22, "mean of all atoms": 0.04}, "gap_eV": {"r²SCAN+rVV10": 1.85, "HSE06-D3(BJ)": 2.32}, "dipole_e_Å": -0.99}, {"state": "the surface after the step", "is": "a minimum", "lengths_Å": {"P161–Ge11": 2.33}, "stiff_vibrations_per_cm": [2379, 2388], "bonded_neighbours_Å": {"Ge11": "P161 2.33, Si23 2.40, Si27 2.40, Si12 2.46", "P161": "H163 1.42, H164 1.42, Ge11 2.33"}, "loewdin_charges_e": {"Ge11": 0.02, "P161": 0.06, "mean of all atoms": 0.04}, "gap_eV": {"r²SCAN+rVV10": 1.84, "HSE06-D3(BJ)": 2.31}, "band_edges_from_the_vacuum_eV": {"r²SCAN+rVV10": {"highest_filled": -6.28, "lowest_empty": -4.44}, "HSE06-D3(BJ)": {"highest_filled": -6.61, "lowest_empty": -4.3}}, "dipole_e_Å": -1.06}, {"state": "the leaving gas", "is": "a molecule of HCl", "lengths_Å": {"H162–Cl159": 1.28}, "stiff_vibrations_per_cm": [2973], "bonded_neighbours_Å": {"Cl159": "H162 1.28", "H162": "Cl159 1.28"}, "loewdin_charges_e": {"Cl159": -0.19, "H162": 0.28, "mean of all atoms": 0.05}, "homo_lumo_gap_eV": {"r²SCAN+rVV10": 7.77, "HSE06-D3(BJ)": 8.29}}]}, "structures": {"about": "Positions in Å of the reacting groups and the atoms that hold them, with the vacuum along +z. The slab is periodic in its plane, so two bonded atoms may be printed a cell apart. The minima and saddles are r²SCAN+rVV10's.", "the path's start": "Ge11 8.42 7.69 14.98; Si12 10.87 7.69 14.99; Si23 7.77 5.73 13.76; Si27 7.77 9.65 13.76; Cl159 7.67 7.69 17.01; P161 9.40 5.98 19.86; H162 9.39 7.39 19.81; H163 9.37 5.95 21.28; H164 7.99 5.89 19.75", "saddle 1": "Ge11 8.34 7.67 15.03; Si12 10.85 7.70 14.96; Si23 7.77 5.73 13.76; Si27 7.80 9.63 13.73; Cl159 6.15 8.20 15.97; P161 8.43 7.09 17.56; H162 8.53 8.29 18.29; H163 9.40 6.30 18.20; H164 7.24 6.56 18.06", "saddle 2": "Ge11 8.50 7.66 14.99; Si12 10.94 7.68 14.94; Si23 7.78 5.73 13.77; Si27 7.77 9.65 13.86; Cl159 5.68 9.74 16.09; P161 7.82 7.73 17.21; H162 6.52 8.70 16.95; H163 8.88 8.35 17.89; H164 7.85 6.42 17.73", "the path's end": "Ge11 8.49 7.65 15.07; Si12 10.93 7.68 14.94; Si23 7.79 5.75 13.77; Si27 7.79 9.63 13.89; Cl159 5.68 9.63 16.62; P161 7.96 7.43 17.33; H162 6.16 8.47 17.05; H163 8.77 8.52 17.74; H164 8.92 6.42 17.61"}, "notes_on_the_results": {"doubts": ["The products apart lie below the path's end, so the surface or the molecule has rearranged, and the desorption energy is no plain binding energy."]}, "run_times": ["relaxations with the learned potential PET-MAD and D3(BJ) (160 atoms): 21 s on 8 vCPUs (Intel Xeon).", "search for the step's paths with the learned potential PET-MAD and D3(BJ) (164 atoms): 2,709 s on 16 vCPUs (AMD EPYC).", "r²SCAN+rVV10 relaxation in our DFT code, with the learned potential PET-MAD choosing the steps, 4 runs (160 to 164 atoms): 72 to 470 s each on 16 vCPUs (AMD EPYC, Intel Xeon).", "r²SCAN+rVV10 single point in our DFT code, with a search for lower electronic states, 10 runs (160 to 164 atoms): 97 to 207 s each on 16 vCPUs (AMD EPYC).", "r²SCAN+rVV10 relaxation of a molecule in our DFT code, with the learned potential PET-MAD choosing the steps, 3 runs (2 to 4 atoms): 12 to 22 s each on 8 vCPUs (AMD EPYC).", "r²SCAN+rVV10 single point of a molecule in our DFT code, with a search for lower electronic states, 2 runs (2 to 4 atoms): 16 to 31 s each on 8 vCPUs (AMD EPYC).", "r²SCAN+rVV10 search for saddles and their ends in our DFT code, with the learned potential PET-MAD choosing the steps (164 atoms): 1,596 s on 16 vCPUs (AMD EPYC).", "rev-vdW-DF2 single point of a molecule in our DFT code, with a search for lower electronic states, 2 runs (2 to 4 atoms): 9 to 23 s each on 8 vCPUs (AMD EPYC).", "RPBE single point of a molecule in our DFT code, with a search for lower electronic states, 2 runs (2 to 4 atoms): 6 to 10 s each on 8 vCPUs (AMD EPYC).", "HSE06-D3(BJ) single point of a molecule in our DFT code, with a search for lower electronic states, 2 runs (2 to 4 atoms): 10 to 23 s each on 8 vCPUs (AMD EPYC).", "ωB97M-V single point of a molecule in our DFT code, with a search for lower electronic states, 2 runs (2 to 4 atoms): 29 to 51 s each on 8 vCPUs (AMD EPYC).", "rev-vdW-DF2 single point in our DFT code, with a search for lower electronic states, 2 runs (160 to 164 atoms): 65 to 103 s each on 16 vCPUs (AMD EPYC).", "RPBE single point in our DFT code, with a search for lower electronic states, 2 runs (160 to 164 atoms): 53 to 148 s each on 16 vCPUs (AMD EPYC, Intel Xeon).", "HSE06-D3(BJ) single point in our DFT code, with a search for lower electronic states, 2 runs (160 to 164 atoms): 21 to 22 s each on one H200.", "ωB97M-V single point in our DFT code, with a search for lower electronic states, 2 runs (160 to 164 atoms): 74 s each on one H200.", "rev-vdW-DF2 single points on 5 structures in our DFT code, with a search for lower electronic states (164 atoms): 571 s on 16 vCPUs (AMD EPYC).", "RPBE single points on 5 structures in our DFT code, with a search for lower electronic states (164 atoms): 461 s on 16 vCPUs (AMD EPYC).", "HSE06-D3(BJ) single points on 5 structures in our DFT code, with a search for lower electronic states (164 atoms): 103 s on one H200.", "ωB97M-V single points on 5 structures in our DFT code, with a search for lower electronic states (164 atoms): 349 s on one H200.", "r²SCAN+rVV10 force constants by finite differences in our DFT code, 7 runs (160 to 164 atoms): 378 to 1,463 s each on 16 vCPUs (AMD EPYC, Intel Xeon).", "r²SCAN+rVV10 force constants by finite differences in our DFT code, 2 runs (2 to 4 atoms): 36 to 43 s each on 8 vCPUs (AMD EPYC).", "single points of a molecule or a capped cluster in HSE06-D3(BJ), ωB97M-V, r²SCAN+rVV10, in a triple-zeta basis, in our DFT code, 9 runs (2 to 29 atoms): 3 to 50 s each on 8 vCPUs (AMD EPYC).", "CCSD(T) of a molecule or a capped cluster in a triple-zeta basis, with MP2 in a quadruple-zeta one, in our DFT code, 7 runs (25 to 29 atoms): 142 to 417 s each on 32 vCPUs (AMD EPYC, Intel Xeon).", "CCSD(T) of a molecule or a capped cluster in a triple-zeta basis, with MP2 in a quadruple-zeta one, in our DFT code, 2 runs (2 to 4 atoms): 3 s each on 8 vCPUs (AMD EPYC)."]}